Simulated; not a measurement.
{"formula": "BaSrAl4", "space_group": "Imm2", "property": "optical response and colour of a metal", "method": {"name": "r²SCAN", "program": "dft", "known_error": "In our tests on 21 metals, its reflectance near 633 nm missed the measured one by 4 percentage points in the median, but by 19 to 28 in copper, TiN and AuAl₂, and in an earlier test by 38 in VN."}, "notes": ["The spectrum is that of independent particles, without local fields or spin–orbit coupling. The free electrons' damping isn't calculated, but taken as 0.1 eV. The transitions between bands are smeared by 0.1 eV, and their lifetimes, which would smooth peaks and dips, are left out.", "A reflectance is a flat surface's at normal incidence, and the colour is that of its mirror reflection in daylight. They and ε are means over polarisations. The film is free-standing and has that mean ε, and the sunlight is AM1.5G. The sphere is far smaller than the wavelength, and a value for a range is a mean over photon energy.", "The lowest plasmon is taken as the first energy at which ε₁ rises through zero with an ε₂ under 2, or under 5 if that zero is sharp. The strongest peak of energy loss can lie far higher. Over 8 eV ε₁ often grazes zero, so the plasmon can be many eV wide, and another zero could have counted. Its energy hasn't been tested against measurement."], "values": {"unscreened_plasma_energy_of_free_electrons_eV": 2.08, "least_unscreened_plasma_energy_over_polarisations_eV": 1.6, "polarisation_of_plasmon_and_onset": "along a", "lowest_plasmon_eV": 11.48, "interband_onset_eV": null, "reflectance_percent": {"450 nm": 62, "550 nm": 61, "633 nm": 57, "650 nm": 57}, "permittivity_at_633_nm": {"ε1": 7.0, "ε2": 30}, "interband_ε2": {"0.5 eV": 24, "0.75 eV": 18, "1 eV": 19, "1.25 eV": 27, "1.5 eV": 34, "2 eV": 30, "3 eV": 18, "5 eV": 3.5}, "colour_CIELAB": {"L*": 82, "a*": -1, "b*": -2, "C*": 2}, "sunlight_absorbed_by_an_opaque_piece_percent": 43, "daylight_through_a_10_nm_film_percent": 14, "width_of_hyperbolic_range_eV": 0.0, "absorption_of_a_small_sphere_in_water_um2_per_um3": {"400 to 700 nm": 10, "700 to 1350 nm": 3.2}, "mean_interband_ε2_from_800_to_2500_nm": 24}, "structure": {"cell": {"a": 4.884, "b": 8.19, "c": 7.881}, "sites": [["Ba", "2a", 0, 0, 0], ["Sr", "2b", 0, 0.5, 0.1135], ["Al", "4d", 0, 0.1763, 0.4065], ["Al", "4d", 0, 0.3259, 0.7251]], "relaxed_in": "r²SCAN", "starting_structure": "a calculated one from the Alexandria database"}, "ground_state": {"method": "r²SCAN", "program": "dft", "energy_above_hull_meV_per_atom": 12, "magnetic_order": "none"}, "notes_on_the_results": {"notes": ["The free electrons' plasma energy is 2.08 eV (2.6 along a, 1.6 along b and 1.9 along c). The plasmon is given for light polarised along a, where the crystal conducts best. That polarisation's ε₁ first rises through zero at 0.54 eV, but with an ε₂ of 34 that is too damped to count as a plasmon. The lowest zero that is sharp, or has little loss, is the plasmon at 11.48 eV.", "Up to 8 eV, the mean ε₂ of the transitions between bands has a local peak of 34 at 1.5 eV. For light polarised along a, the ε₂ of the transitions between bands is already over 1 at 0.3 eV, the lowest energy that is looked at, so no onset is given. A clear window, in which it stays under 1 just above the plasmon, is looked for only where the plasmon lies under 5 eV.", "At 633 nm, depending on the polarisation, it reflects 55% along a, 56% along b and 59% along c, a contrast of 4 points.", "The absorption of a small sphere of it in water has no strong, clear peak between 0.5 and 5 eV, but rises to 150 μm² per μm³ by 5 eV. The sphere's plasmon needs ε₁ near −3.5 and a small ε₂.", "From 0.3 eV, the lowest energy that is looked at, to 0.54 eV, ε₁ is negative for one polarisation and positive for another, and that is the widest of several such stretches. But to count as hyperbolic it has to be larger in size than ε₂ in both, and no such range is 0.05 eV wide. Within that stretch it comes nearest at 0.30 eV, where ε is −20 + 69i along a, 15 + 22i along b and 0.57 + 48i along c."]}, "run_times": {"this_property": ["r²SCAN single point with independent-particle optics (6 atoms, 384 k-points, 96-point k-mesh for the optics, 71 bands, k·p interpolation between the k-points): 39 s on 4 vCPUs (AMD EPYC)."]}}